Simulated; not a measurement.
{"formula": "Sr2MgIrO6", "space_group": "Fm-3m", "property": "effective masses", "method": {"name": "r²SCAN without spin–orbit coupling or phonons, as the bare bands' conductivity masses, averaged over each edge's carriers at 300 K", "program": "The DFT code and BoltzTraP2 26.3.1", "known_error": "We have no test on magnets, whose masses depend strongly on the functional."}, "notes": ["The distance to the next band is the least at one k-point, among the states within 0.1 eV of the edge.", "The masses are averaged over magnetic domains.", "Spin–orbit coupling on its heavy atoms can change the masses markedly.", "The moments are held in their order, which a real crystal may have lost at 300 K. Another order, even of nearly the same energy, can halve or double a heavy mass.", "The remaining notes are on the crystal's structure and ground state.", "The magnetic orders were compared without spin–orbit coupling, which is strong on Ir, and can change which is lowest.", "r²SCAN can choose the wrong magnetic order, or give one to a crystal that really has none."], "caution": "Some of these results are doubtful; see the notes after them.", "values": {"electron_mass_mₑ": 0.88, "electron_density_of_states_mass_mₑ": 1.5, "effective_density_of_conduction_states_at_300_K_per_cm3": 4.5e+19, "distance_to_the_next_conduction_band_of_its_spin_eV": 0.59, "hole_mass_mₑ": 1.9, "hole_density_of_states_mass_mₑ": 3.0, "effective_density_of_valence_states_at_300_K_per_cm3": 1.3e+20, "distance_to_the_next_valence_band_of_its_spin_eV": 0.36}, "structure": {"cell": {"a": 7.889}, "sites": [["Sr", "8c", 0.25, 0.25, 0.25], ["Mg", "4a", 0, 0, 0], ["Ir", "4b", 0.5, 0.5, 0.5], ["O", "24e", 0.257, 0, 0]], "relaxed_in": "r²SCAN", "starting_structure": "a calculated one from the Materials Project"}, "ground_state": {"method": "r²SCAN", "program": "dft", "energy_above_hull_meV_per_atom": 0, "magnetic_order": "antiferromagnetic"}, "notes_on_the_results": {"notes": ["The gap of these bands, 0.21 eV, is well under HSE06's, 1.38, but HSE06 can overstate the gaps of such compounds, so either may be the nearer.", "The real crystal may be a metal, without these band edges.", "The magnetic cell is twice as large as the crystal's primitive cell. That folds the bands, so the next band can be the same one, brought from another wavevector.", "The remaining notes are on the crystal's structure and ground state.", "Without a U, the gap in r²SCAN of a compound with moments on an open d shell can be several times too narrow."]}, "run_times": {"this_property": ["r²SCAN single point with band energies, 5 runs (20 atoms, 150 k-points, spin-polarised): from 13 s (bands at 32 k-points) to 68 s (bands at 320 k-points) on 16 vCPUs, summing to 3.2 min.", "BoltzTraP2, band interpolation and Boltzmann transport (20 atoms, 10 bands, 409 irreducible k-points): 4 s on 4 vCPUs (AMD EPYC).", "Together these used 52 vCPU-minutes."]}}